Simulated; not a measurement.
{"formula": "Y6RuO12", "space_group": "R-3", "property": "Bader charges", "method": {"name": "r²SCAN, with Bader's analysis of the density", "program": "our DFT code", "known_error": "In our tests on over 100 crystals, our DFT code's and VASP's mean charges of an element differed by 0.01 e in the median, and by about 0.3 e at most, in perchlorates, where our DFT code's match a calculation with all the electrons."}, "notes": ["Sites are numbered by element in the order of the structure's list, and are given only where an element's atoms differ by 0.05 e or more.", "A range is over the atoms of one site, which the magnetic order or its distortion makes unlike.", "A Bader charge is not an oxidation state: in a salt it's usually smaller, and in an alloy it also counts how the atoms share the space.", "Our own script averages the atoms' charges, and gives any maximum of the density on a bond between two like atoms of a non-metal or metalloid to those atoms.", "The remaining notes are on the crystal's structure and ground state.", "r²SCAN can choose the wrong magnetic order, or give one to a crystal that really has none."], "caution": "The crystal's structure or ground state is in some doubt; see the notes after the results.", "structure": {"cell": {"a": 9.736, "c": 9.324}, "sites": [["Y", "18f", 0.0433, 0.2555, 0.6446], ["Ru", "3a", 0, 0, 0], ["O", "18f", 0.0328, 0.2241, 0.401], ["O", "18f", 0.0406, 0.1848, 0.889]], "relaxed_in": "r²SCAN", "starting_structure": "a calculated one from the Alexandria database"}, "values": {"mean_charges_e": {"Y": 2.23, "Ru": 2.28, "O": -1.31}, "charges_of_unlike_sites_e": {"O1": -1.43, "O2": {"from": -1.23, "to": -1.15}}, "mean_basin_volumes_Å3": {"Y": 12.4, "Ru": 9.6, "O": 14.2}}, "ground_state": {"method": "r²SCAN", "program": "our DFT code", "energy_above_hull_meV_per_atom": 14, "magnetic_order": "ferromagnetic", "kind_of_order_is_decided_in_this_method": false}, "notes_on_the_results": {"notes": ["The remaining notes are on the crystal's structure and ground state.", "The magnetic order is undecided, since the lowest states are too close to rank with confidence.", "A distortion to a lower symmetry strains the crystal by up to 0.7% and shifts atoms by up to 0.04 Å, which is averaged out in the structure that is given.", "Without a U, the gap in r²SCAN of a compound with moments on an open d shell can be several times too narrow.", "The ground state leaves out spin–orbit coupling, which is strong on Ru, and can change or remove the moments, and with them the order and any gap."]}, "run_times": {"this_property": ["Our DFT code, r²SCAN single point with Bader charges (19 atoms, 392 k-points, spin-polarised): 70 s on 16 vCPUs (AMD EPYC)."]}}